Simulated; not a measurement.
{"formula": "AsI3", "space_group": "R-3", "property": "relaxed structure and ground state", "method": {"name": "vdW-DF3-opt2", "program": "VASP 6.6.1", "in_general": "The crystal is relaxed with density functional theory in VASP, a plane-wave PAW code, using vdW-DF3-opt2, a nonlocal van der Waals functional, with spin. DFT starts from a learned potential's guess (PET-MAD or PET-OMat) where that lies near the starting structure, and from the starting structure too where the guess goes far. A few collinear magnetic orders are tried wherever a moment survives, and the relaxation keeps the starting symmetry unless such an order lowers it. All this is at 0 K, for perfectly ordered crystals, without zero-point energy, spin–orbit coupling or a Hubbard U. VASP gives the energies, forces and stresses, and our own optimiser moves the atoms and the cell, with the stress corrected for the finite cutoff.", "caveats": ["Spin–orbit coupling, which is left out, may narrow this gap. In our tests on 207 iodides, pooled over methods from PBE and r²SCAN to hybrids and G₀W₀, it took 0.2 eV off the gap in the median, and up to 0.5."]}, "values": {"volume_Å3_per_atom": 36.38, "density_g_per_cm3": 5.2, "formation_energy_eV_per_atom": -0.187, "band_gap_eV": 1.9, "least_direct_gap_eV": 1.93, "magnetic_order": "none"}, "structure": {"cell": {"a": 7.101, "c": 19.993}, "sites": [["As", "6c", 0, 0, 0.1701], ["I", "18f", 0.0063, 0.3303, 0.7492]], "relaxed_in": "vdW-DF3-opt2", "starting_structure": "a measured one from the Crystallography Open Database", "before_relaxation": {"space_group": "R-3", "cell": {"a": 7.208, "c": 21.436}, "sites": [["As", "6c", 0, 0, 0.1985], ["I", "18f", 0, 0.3182, 0.7489]]}}, "measured": ["Measured at an unlisted temperature: a = 7.208 Å and c = 21.436 Å (Trotter, Zeitschrift für Kristallographie 121, 81, 1965; COD 9008097). The relaxed volume is 9.5% smaller. In the measured cell, the relaxed fractional coordinates put every atom within 0.61 Å of its measured place."], "notes_on_the_results": {"notes": ["Relaxed AsI₃: space group R-3, 8 atoms in the primitive cell, 36.38 Å³ per atom, 5.20 g/cm³", "Neighbours: As has 6 I (3 at 2.83 and 3 at 2.94 Å) [AsI₆ octahedron]. I has 2 As at 2.83 and 2.94 Å (91° apart).", "The strongest bonds, judged by their lengths, form layers, and the shortest contact between those is I–I at 4.06 Å.", "DFT ends in this structure from a learned potential's guess, which lay near the starting structure.", "Formation energy: −0.187 eV per atom, from grey As (space group R-3m) and solid I₂ (space group Cmce).", "Magnetism: no moments survive from a start with parallel spins.", "Band gap (vdW-DF3-opt2): 1.90 eV, indirect, from a point near k = (0.23, −0.19, 0.46) to a point near k = (0.3, −0.15, 0.31). At their nearest, the two edges' k-points lie 0.12 Å⁻¹ apart. The least direct gap is 1.93 eV, at a point near k = (0.28, −0.15, 0.36). Spin–orbit coupling, which is left out, may narrow this gap. In our tests on 207 iodides, pooled over methods from PBE and r²SCAN to hybrids and G₀W₀, it took 0.2 eV off the gap in the median, and up to 0.5. Here k is in the reciprocal axes of the conventional cell."]}, "run_times": {"this_calculation": ["VASP, vdW-DF3-opt2 single point (8 atoms, 16 k-points, spin-polarised, light settings): 37 s on 16 vCPUs (AMD EPYC).", "The learned potential PET-OMat, finite-difference Hessian to precondition DFT's relaxation, 3 runs (8 atoms): 8 to 13 s each on 4 vCPUs (AMD EPYC), summing to 34 s.", "VASP, vdW-DF3-opt2 relaxation, 3 runs (8 atoms): from 83 s (16 k-points, 3 steps) to 4.6 min (16 k-points, 10 steps) on 16 vCPUs, summing to 7.7 min.", "VASP, vdW-DF3-opt2 single point with band energies (8 atoms, 50 k-points, bands at 168 k-points): 3.5 min on 16 vCPUs (AMD EPYC).", "Together these used 3.2 vCPU-hours."]}}